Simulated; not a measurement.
{"defect": "a vacancy of O", "passivant": "2 H", "place": "4.8 Å into the amorphous Al₂O₃ from interface 1, the Ga face, (0001), of GaN under Al₂O₃", "stack": "Al₂O₃ on GaN(0001)", "series": ["the passivants of one O vacancy (at O207, a vacancy of O) in a stack of Al₂O₃ on GaN(0001), by the passivant", "2 H at the O vacancy of amorphous Al₂O₃ in a stack of Al₂O₃ on GaN(0001), by its depth at interface 1, the Ga face, (0001), of GaN under Al₂O₃"], "model": "The clean cell has 285 atoms and is 11.5 × 11.5 Å in the plane. It repeats 13 Å of GaN and 11 Å of amorphous Al₂O₃, with no vacuum. The cell is a periodic stack of 13 Å of GaN(0001), at its own r²SCAN lattice in the plane, and 11 Å of amorphous Al₂O₃, of about 3.2 g/cm³. The channel's two faces have 14 Ga–O, 12 N–Al, 3 N–H and 1 Ga–H bonds. The film has just enough oxygen to close every shell. The learned potentials NEP89 and PET-MAD melted the film and cooled it over about 110 ps, with restraints that kept the faces' chosen bonds, the layers and a small dipole, and hindered its crystallising. It was chosen from several such quenches for a clean gap and a weak field in the channel, in r²SCAN. r²SCAN made and undid 24 defects in it, to let it settle, and relaxed its atoms and its period. A real interface has many local structures, and this is only one model. The disorder of so small a cell leaves a built-in field of about 0.9 V/nm in the film, in HSE06, which shifts its levels with depth. The Al₂O₃ has partly ordered, following the crystal, with its O in five planes, so it is no true glass, though its band edges are taken as the glass's.", "method": "Plane-wave PAW DFT in our DFT code, with waves that fade out about a cutoff of 510 eV and end at 561, the one k-point (¼, ¼, ¼) and 0.01 eV of Gaussian smearing. The meta-GGA r²SCAN and the screened hybrid HSE06 each relaxed all the atoms, at a fixed lattice. The learned potential PET-MAD, which knows no charge, relaxed 58 starts of the bare defect and 58 with the passivant, and proposed their forms. Rough neutral single points, and then the relaxed states' orbitals, suggested which charges could be stable with the Fermi level between about -1.0 and 4.5 eV on HSE06's scale below. No charge past ±4 was tried, nor past ±2 in a cell that differs from the clean one only by an O atom or an added H. r²SCAN relaxed the likeliest forms, and any that were built by rule, with the charge +2, +1 or 0 when bare and +4, +3, +2 or 0 with the passivant. In each charge that the bare defect or the passivated one held, it also relaxed any new form among the lowest two that another learned potential found from those forms and 32 or more distortions. For the bare and the passivated defect that search had two rounds, whose starts and forms are counted together, repeats included. The second had more and other distortions, and handed up to twice as many forms to r²SCAN. HSE06 relaxed the lowest of them, and further starts. Each charge's lowest state was then solved again with a free spin and a search for lower electronic states. A charge counts only if it stays at the defect, and its periodic images are removed by this study's own solution of Komsa and Pasquarello's model for layered dielectrics. The single points are only of the charges that HSE06 holds. So small a cell can't show a shallow level. A layer's band edges are calculated apart, in the same functional on a k-mesh, and lined up by the potential at its inner atoms. They are the bulk material's, and lack a thin layer's confinement, though a monolayer's are those of the lone sheet. A crystal's have r²SCAN's shift from spin–orbit coupling, which nothing else has, and a glass's lie in the tails of its bands. No energy has vibrations or temperature.", "known_errors": "Against 10 measured activation energies of H₂'s reaction with dangling bonds and of the H's loss, with zero-point terms, HSE06 was 0.35 eV off on average (16% of their size). That missed our marks, but beat predicting no change between like cases. The others' mean misses were: HISS 0.36 eV (17%), r²SCAN 0.39 eV (18%). At the Si and Ge of a channel, its barriers counted from H₂ in the gas were on average 0.33 eV too low (21%), and its energies to free an H atom 0.48 eV too high (18%). Some of the measured barriers count from H₂ dissolved in the oxide, which could move that first error by 0.1 eV (6%) either way. Those are all in Si, SiGe, SiC or SiO₂, and no other material's, passivant's or step's energy was checked. r²SCAN's anharmonic X–H stretches were on average 2.6% from 12 measured ones, some of them on free surfaces. That failed our check, as it did no better between like cases than predicting no change. Against 10 measured levels of dangling bonds at Si and SiC under SiO₂, HSE06 was 0.58 eV off on average (28% of the gap). That failed our check, as it did no better between like cases than predicting no change. On Si its +1/0 levels were on average 0.31 eV too low (28%), and its 0/−1 levels 0.13 eV too high (12%). On SiC those of a C adatom over a second-layer C, which may not be the measured centre, were 2.01 eV too high (62%). On the hollow site, which was tried afterwards, its +1/0 level was 0.43 eV too low (13%), and its 0/−1 level 0.92 eV too high (28%). Against 46 measured levels of main-group defects in bulk crystals, placed in the middle of such stacks' channels, HSE06 gave a value for 43, and was 0.13 eV off on average (7% of the gap). That missed our marks, but beat predicting no change between like cases. Against 24 measured levels of transition metals placed likewise, HSE06 was 0.18 eV off on average (13% of the gap). That passed our check. Against 9 measured levels in insulators, which are less surely assigned, HSE06 gave a value for 7, and was 0.54 eV off on average (8% of the insulator's calculated gap), mostly too low. That missed our marks, but beat predicting no change between like cases. Against 36 measured valence offsets at insulators, HSE06 was 0.73 eV off on average (36% of their size), mostly too low. That missed our marks, but beat predicting no change between like cases. HSE06's isotropic hyperfine couplings were a median of 22% from 9 measured ones. That missed our marks, but beat predicting no change between like cases. This stack's HSE06 barrier for holes from GaN into amorphous Al₂O₃, at its (0001) face, is 0.65 eV (60%) under the median of 5 laboratories' measurements, which span 1.4 eV. This stack's HSE06 barrier for holes from GaN into amorphous Al₂O₃, at its (000-1) face, is 0.56 eV (28%) under one laboratory's measurement. This stack's HSE06 barrier for electrons from GaN into amorphous Al₂O₃, at its (0001) face, is 0.40 eV (18%) under one laboratory's measurement. A 4×4 k-mesh moved r²SCAN's formation energies of seven defects by up to 0.03 eV (about 1%) in a stack on Si that is 12 Å wide, and a Si vacancy's by 0.18 eV (about 5%) in one of 11 Å. The search for forms had one round unless the method says two, and it can miss a lower one, above all in a glass. After one round, a harder search put some charge over 0.1 eV lower in r²SCAN in 18 of 70 random defects, by 0.55 eV on average (19% of those formation energies) and up to 1.3. After two, a third round did so in 8 of 50 others, by 0.47 eV on average (23% of those formation energies) and up to 1.0. A state with fewer than two unpaired electrons had our DFT code's light search for lower electronic states, and its standard one lowered none of 180 such states. In 139 defects, VASP's r²SCAN levels on the same structures differed by 0.02 eV on average (0.8% of the first layer's HSE06 gap). In 73 cases drawn at random, a wider search from another seed found a passivated form over 0.1 eV lower in r²SCAN for 21, by up to 3.44 eV (74% of its binding energy). In 69 cases, VASP's r²SCAN binding energy on the same structures differed by 0.03 eV on average (0.5%).", "notes": ["In HSE06's charge +4 the passivant has left the vacancy's neighbours, and bonds only to O185 and O278. That charge's energies and levels are those of the open vacancy with the passivant beside it.", "In HSE06's charge +3 the passivant has left the vacancy's neighbours, and bonds only to O185 and O278. That charge's energies and levels are those of the open vacancy with the passivant beside it.", "The lone interstitial: In HSE06's charge +1 it brings the new bonds O155–Al213, Al173–O243, O181–Al209 and O263–H286. In HSE06's charge −1 it brings the new bonds Al173–O243, Al192–O263 and Al252–H286. ", "Bare: In charge +2 the atoms ended in different forms in HSE06 and r²SCAN, so part of their difference is one of structure.", "Bare: No vacancy was annealed. An ionic glass can close up around an ionised one, so charge +2 may reach lower forms, which would raise its levels. In two bulk cells of amorphous IGZO, anneals gained 0.5 to 0.9 eV, though much of that may have been the glass's own ageing.", "Bare: The defect may have further levels in its own layer's wider gap, since a charge whose orbital lies in the bands of GaN can't be kept on it here.", "With the passivant: In r²SCAN charge +4 lies 0.97 eV lower, by its relaxation alone, once the defect has moved to a site nearby, which isn't counted here.", "With the passivant: The defect may have further levels in its own layer's wider gap, since a charge whose orbital lies in the bands of GaN can't be kept on it here.", "With the passivant: At a level outside the gap of GaN, one of the two charges would in time give its carrier to those bands. It stays at the defect here, since this thin cell's gap is wider or its own atoms hold it."], "conventions": "Edges, levels and orbitals count from each functional's own valence edge of GaN, where that layer comes nearest to the bare defect, though a lone interstitial inside that layer counts from the edge at its own place. A built-in field makes that edge vary with depth, which moves any energy that changes the charge. A binding energy is what it takes to remove the passivant, and a reaction energy is negative where passivation gives energy off. An energy at an edge or at mid-gap has the Fermi level there in GaN, and each defect in its lowest held charge. Atoms keep their numbers in the clean stack, added ones follow those, and z runs across the layers. Each near atom is at its periodic image nearest the defect, so a bond may cross the cell's edge. An IAO charge is an atom's charge in our DFT code's intrinsic atomic orbitals.", "band_edges_eV": {"HSE06": {"GaN": {"valence": 0.0, "conduction": 3.21}, "amorphous Al₂O₃": {"valence": -0.93, "conduction": 4.51}}, "HISS": {"GaN": {"valence": 0.0, "conduction": 4.06}, "amorphous Al₂O₃": {"valence": -1.16, "conduction": 5.35}}, "TASK": {"GaN": {"valence": 0.0, "conduction": 3.11}, "amorphous Al₂O₃": {"valence": -0.77, "conduction": 5.34}}, "r²SCAN": {"GaN": {"valence": 0.0, "conduction": 2.36}, "amorphous Al₂O₃": {"valence": -0.64, "conduction": 3.73}}, "G₀W₀ from HSE06, in the bulk crystal, on HSE06's scale, with no like correction to the defect's levels": {"known_error": "G₀W₀'s edges aren't shown to be better than the hybrids'. It has no vertex terms or vibrations, its gap of Si is 1.41 eV, or 26% over the 1.12 measured at room temperature, and a start from r²SCAN made seven crystals' gaps 6 to 15% narrower.", "GaN": {"valence": -0.8, "conduction": 3.11}}}, "binding_energy_eV": {"against 2 free H atoms": {"with both in charge +2": {"HSE06": 5.99, "HISS": 6.09, "r²SCAN": 6.0}, "with both in charge 0": {"HSE06": 4.58, "HISS": 4.88, "r²SCAN": 4.81}, "at the valence edge": {"HSE06": 7.41, "HISS": 8.17, "r²SCAN": 6.32}, "at mid-gap": {"HSE06": 5.99, "HISS": 6.09, "r²SCAN": 6.0}, "at the conduction edge": {"HSE06": 4.58, "HISS": 4.88, "r²SCAN": 4.81}}, "against 2 separate atoms of interstitial H, as found at one place 5.1 Å into the amorphous Al₂O₃": {"at the conduction edge, where HSE06 gives that the charge −1": {"HSE06": 0.63, "r²SCAN": 0.7}}}, "reaction_energy_at_mid-gap_eV": {"exchanging atoms with H₂ molecules": {"HSE06": -1.46, "HISS": -1.57}}, "effect on the gap of GaN": {"bare, it has a deep level in the gap; with the passivant, it has a deep level in the gap, but in charge +4 the passivant has left the vacancy": ["HSE06", "HISS", "TASK", "r²SCAN"]}, "lowest_held_charges_as_the_Fermi_level_rises_through_that_gap": {"bare": {"HSE06": ["+2", "0"], "HISS": ["+2", "0"], "TASK": ["+2", "0"], "r²SCAN": ["+2", "0"]}, "passivated": {"HSE06": ["+4", "+2", "0"], "HISS": ["+4", "+2", "0"], "TASK": ["+4", "+2", "0"], "r²SCAN": ["+4", "+2", "0"]}}, "charge_transition_levels_eV": {"bare": {"+2/+1, which are never the lowest together in HSE06": {"HSE06": 2.52, "HISS": 3.15, "TASK": 1.52, "r²SCAN": 1.82}, "+2/0": {"HSE06": 2.05, "HISS": 2.59, "TASK": 1.43, "r²SCAN": 1.48}, "+1/0, which are never the lowest together in HSE06": {"HSE06": 1.58, "HISS": 2.04, "TASK": 1.34, "r²SCAN": 1.13}}, "passivated": {"+4/+3, which are never the lowest together in HSE06": {"HSE06": 2.15, "HISS": 2.63, "TASK": 1.87, "r²SCAN": 1.54}, "+4/+2": {"HSE06": 0.71, "HISS": 1.04, "TASK": 0.29, "r²SCAN": 0.16}, "+3/+2, which are never the lowest together in HSE06": {"HSE06": -0.73, "HISS": -0.55, "TASK": -1.29, "r²SCAN": -1.22}, "+2/0": {"HSE06": 2.75, "HISS": 3.2, "TASK": 2.08, "r²SCAN": 2.07}}}, "agreement_of_the_functionals": {"spread_of_the_binding_energy_at_mid-gap": "0.10 eV, or 2% of HSE06's binding energy", "all_give_the_reaction_with_the_elements_one_sign": true}, "bare_at_mid-gap_in_HSE06": [{"charge": "+2", "net_spin_moment_mu_B": 0, "atoms": [{"atom": "Al174", "bonds_angstrom": {"O217": 1.711, "O169": 1.749, "O206": 1.783, "O181": 1.89}, "bond_angles_degrees": [95.0, 103.9, 105.4, 105.6, 121.3, 122.6], "iao_charge_in_the_clean_stack": 1.34}, {"atom": "Al218", "bonds_angstrom": {"O278": 1.684, "O274": 1.717, "O175": 1.728}, "bond_angles_degrees": [112.7, 117.6, 125.8], "iao_charge": 1.46, "iao_charge_in_the_clean_stack": 1.36}, {"atom": "Al178", "bonds_angstrom": {"O197": 1.752, "O170": 1.782, "O281": 1.834, "O263": 1.867}, "bond_angles_degrees": [86.4, 96.4, 104.4, 111.6, 127.9, 132.2], "iao_charge": 1.37, "iao_charge_in_the_clean_stack": 1.37}, {"atom": "Al173", "bonds_angstrom": {"O265": 1.776, "O201": 1.801, "O221": 1.818, "O172": 1.83, "O243": 2.175}, "iao_charge": 1.32, "iao_charge_in_the_clean_stack": 1.32}, {"atom": "O263", "bonds_angstrom": {"Al252": 1.843, "Al178": 1.867, "Al248": 1.902}, "bond_angles_degrees": [86.7, 122.6, 144.6], "iao_charge": -0.87}, {"atom": "O181", "bonds_angstrom": {"Al196": 1.841, "Al174": 1.89, "Al252": 2.003}, "bond_angles_degrees": [108.4, 122.7, 127.5], "iao_charge": -0.86}, {"atom": "Al213", "bonds_angstrom": {"O152": 1.778, "O212": 1.792, "O238": 1.803, "O155": 1.817}, "bond_angles_degrees": [91.8, 105.0, 106.0, 107.7, 120.8, 126.5], "iao_charge": 1.32, "iao_charge_in_the_clean_stack": 1.32}, {"atom": "Al196", "bonds_angstrom": {"O152": 1.824, "O153": 1.832, "O181": 1.841, "O163": 1.847}, "bond_angles_degrees": [96.4, 97.1, 100.9, 110.5, 114.6, 132.5], "iao_charge": 1.34}], "distances_across_the_defect_angstrom": {"Al218–Al178": 3.98, "Al174–Al218": 4.83, "Al174–Al178": 5.6}, "new_bonds_angstrom": {"O155–Al213": 1.82, "Al173–O243": 2.18, "Al174–O181": 1.89, "Al178–O263": 1.87}, "broken_bonds_angstrom": {"Al173–O263": 3.46, "O181–Al213": 2.82, "Al196–O234": 2.65}, "largest_move_of_a_host_atom_angstrom": {"within 5 Å": 1.61, "beyond": 0.75}, "included_correction_for_periodic_images_eV": 0.35}], "passivated_in_HSE06": [{"charge": "+4", "net_spin_moment_mu_B": 0, "atoms": [{"atom": "H286", "bonds_angstrom": {"O185": 1.023}, "iao_charge": 0.39}, {"atom": "H287", "bonds_angstrom": {"O278": 0.982}, "iao_charge": 0.4}, {"atom": "Al174", "bonds_angstrom": {"O169": 1.744, "O206": 1.762, "O217": 1.834, "O177": 1.898}, "bond_angles_degrees": [83.7, 94.1, 98.0, 100.9, 126.0, 158.1], "iao_charge": 1.36, "iao_charge_in_the_clean_stack": 1.34}, {"atom": "Al218", "bonds_angstrom": {"O274": 1.78, "O278": 1.829, "O256": 1.877, "O175": 1.897, "O171": 2.144}, "iao_charge_in_the_clean_stack": 1.36}, {"atom": "Al178", "bonds_angstrom": {"O197": 1.72, "O170": 1.778, "O281": 1.8, "O217": 1.913}, "bond_angles_degrees": [97.7, 102.3, 106.0, 113.4, 117.1, 119.4], "iao_charge": 1.34, "iao_charge_in_the_clean_stack": 1.37}, {"atom": "Al173", "bonds_angstrom": {"O201": 1.814, "O265": 1.817, "O172": 1.824, "O221": 1.827, "O243": 2.25}, "iao_charge_in_the_clean_stack": 1.32}, {"atom": "O263", "bonds_angstrom": {"Al252": 1.755, "Al248": 1.77}, "bond_angles_degrees": [149.3], "iao_charge": -0.91}, {"atom": "O177", "bonds_angstrom": {"Al214": 1.792, "Al255": 1.795, "Al174": 1.898}, "bond_angles_degrees": [92.8, 127.3, 137.9], "iao_charge": -0.87, "iao_charge_in_the_clean_stack": -0.92}], "distances_across_the_defect_angstrom": {"Al174–Al178": 3.29, "Al174–Al218": 4.11, "Al218–Al178": 4.38}, "new_bonds_angstrom": {"O155–Al228": 1.86, "O171–Al218": 2.14, "Al173–O243": 2.25, "Al174–O177": 1.9, "Al178–O217": 1.91, "O185–H286": 1.02, "Al204–O267": 2.12, "O212–Al228": 2.0, "Al218–O256": 1.88, "O278–H287": 0.98}, "broken_bonds_angstrom": {"Al173–O263": 2.57, "O177–Al200": 2.86, "Al182–O239": 2.71, "Al183–O184": 2.69, "O185–Al255": 2.36, "Al196–O234": 2.69, "O197–Al275": 2.94, "O212–Al230": 2.55, "Al228–O278": 2.67, "O256–Al271": 2.67}, "largest_move_of_a_host_atom_angstrom": {"within 5 Å": 1.3, "beyond": 0.36}, "included_correction_for_periodic_images_eV": 1.49}, {"charge": "+3", "net_spin_moment_mu_B": 1, "atoms": [{"atom": "H286", "bonds_angstrom": {"O185": 1.001}, "iao_charge": 0.39}, {"atom": "H287", "bonds_angstrom": {"O278": 0.981}, "iao_charge": 0.36}, {"atom": "Al174", "bonds_angstrom": {"O169": 1.788, "O206": 1.793, "O217": 1.907, "O177": 2.133}, "bond_angles_degrees": [78.2, 90.3, 91.8, 100.0, 115.2, 168.0], "iao_charge": 1.01, "iao_charge_in_the_clean_stack": 1.34}, {"atom": "Al218", "bonds_angstrom": {"O274": 1.781, "O278": 1.822, "O256": 1.859, "O175": 1.878, "O171": 2.116}, "iao_charge_in_the_clean_stack": 1.36}, {"atom": "Al178", "bonds_angstrom": {"O197": 1.771, "O170": 1.788, "O281": 1.84, "O217": 1.923}, "bond_angles_degrees": [94.6, 97.7, 101.6, 110.2, 116.5, 127.6], "iao_charge": 1.27, "iao_charge_in_the_clean_stack": 1.37}, {"atom": "Al173", "bonds_angstrom": {"O201": 1.808, "O265": 1.819, "O172": 1.82, "O221": 1.833}, "bond_angles_degrees": [95.2, 99.1, 103.4, 106.3, 118.7, 128.8], "iao_charge_in_the_clean_stack": 1.32}, {"atom": "O263", "bonds_angstrom": {"Al252": 1.752, "Al248": 1.76}, "bond_angles_degrees": [147.9], "iao_charge": -0.92}, {"atom": "O177", "bonds_angstrom": {"Al214": 1.761, "Al255": 1.769, "Al174": 2.133}, "bond_angles_degrees": [91.0, 123.6, 141.9], "iao_charge_in_the_clean_stack": -0.92}], "distances_across_the_defect_angstrom": {"Al174–Al178": 3.02, "Al174–Al218": 4.06, "Al218–Al178": 4.53}, "new_bonds_angstrom": {"O155–Al228": 1.89, "O171–Al218": 2.12, "Al174–O177": 2.13, "Al178–O217": 1.92, "O185–H286": 1.0, "Al204–O267": 2.19, "O212–Al228": 1.99, "Al218–O256": 1.86, "O278–H287": 0.98}, "broken_bonds_angstrom": {"Al173–O263": 2.57, "O177–Al200": 2.84, "Al182–O239": 2.61, "Al183–O184": 2.57, "O185–Al255": 2.36, "Al196–O234": 2.43, "O212–Al230": 2.63, "Al228–O278": 2.53, "O256–Al271": 2.67}, "largest_move_of_a_host_atom_angstrom": {"within 5 Å": 1.36, "beyond": 0.34}, "hirshfeld_spins": {"Al174": 0.37, "Al178": 0.11, "H287": 0.08, "O217": 0.08}, "hyperfine_couplings_MHz": [{"atom": "Al174", "isotope": "Al-27", "isotropic": 681.6, "principal_values": [649.9, 651.2, 743.8]}, {"atom": "O217", "isotope": "O-17", "isotropic": -114.3, "principal_values": [-135.1, -104.2, -103.4]}, {"atom": "O278", "isotope": "O-17", "isotropic": -50.1, "principal_values": [-65.6, -42.5, -42.4]}, {"atom": "Al178", "isotope": "Al-27", "isotropic": 46.7, "principal_values": [41.8, 41.9, 56.5]}], "localised_orbitals": [{"eV": 0.82, "spin": "up", "filling": 1.0, "share_on_the_near_atoms": 0.83, "largest_shares": {"Al174": 0.31, "H287": 0.2, "O217": 0.09, "Al178": 0.07}}, {"eV": 3.11, "spin": "down", "filling": 0.0, "share_on_the_near_atoms": 0.55, "largest_shares": {"Al174": 0.17, "H287": 0.13, "Al178": 0.06, "O217": 0.06}}], "included_correction_for_periodic_images_eV": 0.84}, {"charge": "+2", "net_spin_moment_mu_B": 0, "atoms": [{"atom": "H286", "bonds_angstrom": {"O217": 0.971}, "iao_charge": 0.38}, {"atom": "H287", "bonds_angstrom": {"Al218": 1.594}, "iao_charge": -0.26}, {"atom": "Al174", "bonds_angstrom": {"O169": 1.786, "O206": 1.8, "O217": 1.837, "O181": 1.903, "O238": 1.958}, "iao_charge_in_the_clean_stack": 1.34}, {"atom": "Al218", "bonds_angstrom": {"H287": 1.594, "O278": 1.736, "O175": 1.821, "O274": 1.83}, "bond_angles_degrees": [102.6, 108.8, 109.7, 110.3, 112.3, 113.0], "iao_charge": 1.16, "iao_charge_in_the_clean_stack": 1.36}, {"atom": "Al178", "bonds_angstrom": {"O197": 1.757, "O170": 1.79, "O281": 1.835, "O263": 1.88}, "bond_angles_degrees": [85.1, 95.8, 103.3, 110.1, 124.5, 140.9], "iao_charge": 1.37, "iao_charge_in_the_clean_stack": 1.37}, {"atom": "Al173", "bonds_angstrom": {"O265": 1.78, "O201": 1.796, "O221": 1.803, "O172": 1.828, "O243": 2.166}, "iao_charge": 1.31, "iao_charge_in_the_clean_stack": 1.32}, {"atom": "O263", "bonds_angstrom": {"Al252": 1.827, "Al178": 1.88, "Al248": 1.91}, "bond_angles_degrees": [87.4, 123.7, 143.2], "iao_charge": -0.87}, {"atom": "O181", "bonds_angstrom": {"Al196": 1.831, "Al174": 1.903, "Al252": 2.081, "Al209": 2.092}, "bond_angles_degrees": [86.4, 93.3, 108.5, 112.9, 118.4, 125.9], "iao_charge": -0.86}], "distances_across_the_defect_angstrom": {"Al218–Al178": 3.58, "Al174–Al218": 4.54, "Al174–Al178": 5.79}, "new_bonds_angstrom": {"O155–Al213": 1.82, "Al173–O243": 2.17, "Al174–O181": 1.9, "Al174–O238": 1.96, "Al178–O263": 1.88, "O181–Al209": 2.09, "O217–H286": 0.97, "Al218–H287": 1.59}, "broken_bonds_angstrom": {"Al173–O263": 3.47, "O181–Al213": 2.97, "Al196–O234": 2.56, "O238–Al279": 2.58}, "largest_move_of_a_host_atom_angstrom": {"within 5 Å": 1.83, "beyond": 0.7}, "localised_orbitals": [{"eV": -1.51, "spin": "both", "filling": 1.0, "share_on_the_near_atoms": 0.34, "largest_shares": {"H287": 0.18, "O278": 0.04, "O175": 0.03}}], "included_correction_for_periodic_images_eV": 0.28, "near_atoms_angstrom": {"H287": [0.55, -1.2, -0.1], "Al178": [-1.46, 0.73, 0.1], "O281": [-0.46, 0.4, 1.61], "Al218": [1.92, -0.4, -0.29], "O197": [-1.39, 0.56, -1.65], "O274": [1.88, 1.27], "Al273": [-0.08, -1.02, 2.67], "O263": [-1.28, 2.54, 0.58], "O170": [-2.84, -0.31, 0.56], "O278": [2.24, -0.04, -1.96], "O215": [1.71, -0.63, 2.43], "Al248": [-0.97, 1.95, 2.37], "H286": [-0.63, -3.21, 0.78], "O212": [0.46, 2.93, -1.74], "O175": [3.3, -1.37, 0.38], "O217": [-0.84, -3.66, -0.05], "O221": [0.77, 2.65, 2.61], "O193": [1.53, 2.57], "O206": [0.48, -3.43, -2.27], "O225": [-2.2, 3.19, -2.07], "Al252": [-1.97, 3.92, -0.41], "O201": [1.29, 4.21, 0.56], "Al174": [0.44, -4.64, -0.94], "O169": [1.41, -4.64, 0.56], "Al173": [1.06, 4.4, 2.33], "O227": [-3.74, 3.46, -0.2], "Al209": [-2.26, -4.6], "O181": [-1.36, 5.61, -1.47], "O238": [1.38, 5.67, -1.7], "O172": [-0.34, 5.57, 2.47], "O243": [0.99, 4.33, 4.5], "O265": [2.49, 5.36, 2.78], "Al196": [-1.84, 5.54, -3.24]}}, {"charge": "0", "net_spin_moment_mu_B": 0, "atoms": [{"atom": "H286", "bonds_angstrom": {"Al174": 1.687, "Al218": 1.69}, "bond_angles_degrees": [137.9], "iao_charge": -0.28}, {"atom": "H287", "bonds_angstrom": {"Al178": 1.702, "Al252": 1.922}, "bond_angles_degrees": [147.5], "iao_charge": -0.26}, {"atom": "Al174", "bonds_angstrom": {"H286": 1.687, "O217": 1.699, "O169": 1.738, "O206": 1.763}, "bond_angles_degrees": [98.1, 104.6, 108.7, 110.4, 115.7, 117.2], "iao_charge": 1.28, "iao_charge_in_the_clean_stack": 1.34}, {"atom": "Al218", "bonds_angstrom": {"H286": 1.69, "O278": 1.712, "O274": 1.766, "O175": 1.787}, "bond_angles_degrees": [96.5, 104.4, 107.9, 114.2, 116.0, 117.1], "iao_charge": 1.29, "iao_charge_in_the_clean_stack": 1.36}, {"atom": "Al178", "bonds_angstrom": {"H287": 1.702, "O170": 1.754, "O197": 1.757, "O281": 1.831}, "bond_angles_degrees": [91.0, 100.2, 101.8, 104.6, 125.0, 137.7], "iao_charge": 1.25, "iao_charge_in_the_clean_stack": 1.37}, {"atom": "Al252", "bonds_angstrom": {"O181": 1.819, "O227": 1.847, "O225": 1.852, "O239": 1.864, "H287": 1.922}, "iao_charge": 1.32}, {"atom": "O263", "bonds_angstrom": {"Al248": 1.733, "Al192": 1.843, "Al173": 1.885}, "bond_angles_degrees": [104.7, 106.6, 142.8], "iao_charge": -0.92}], "distances_across_the_defect_angstrom": {"Al174–Al218": 3.15, "Al218–Al178": 3.74, "Al174–Al178": 4.13}, "new_bonds_angstrom": {"O155–Al213": 2.22, "Al173–O243": 2.25, "Al174–H286": 1.69, "Al178–H287": 1.7, "Al192–O263": 1.84, "Al218–H286": 1.69, "Al252–H287": 1.92}, "broken_bonds_angstrom": {"Al252–O263": 3.0}, "largest_move_of_a_host_atom_angstrom": {"within 5 Å": 1.12, "beyond": 0.22}, "included_correction_for_periodic_images_eV": 0.0}], "hydrogen's_vibrations_in_r²SCAN": {"charge": "+2", "stretches_with_only_that_bond's_atoms_moving_per_cm": [{"bond": "O217–H286", "length_angstrom": 0.973, "with_H": {"harmonic": 3444, "anharmonic_fundamental": 3142}, "with_D": {"harmonic": 2507, "anharmonic_fundamental": 2348}}, {"bond": "Al218–H287", "length_angstrom": 1.596, "with_H": {"harmonic": 1852, "anharmonic_fundamental": 1798}, "with_D": {"harmonic": 1333, "anharmonic_fundamental": 1305}}], "harmonic_modes_of_its_H_with_all_other_atoms_held_per_cm": [664, 695, 805, 1061, 1826, 3341], "their_zero_point_energy_eV": {"H": 0.52, "D": 0.368}}, "higher_forms_with_the_passivant": {"charge +4": {"r²SCAN": [{"eV_higher": 0.87, "net_spin_moment_mu_B": 0, "new_bonds_angstrom": {"O155–Al228": 1.85, "O171–Al218": 1.84, "Al173–O243": 2.17, "Al174–O177": 1.92, "O175–H286": 0.96, "Al178–O217": 1.89, "Al204–O267": 2.05, "O212–Al228": 1.98, "Al218–O232": 1.94, "Al218–O256": 1.88, "Al241–O270": 2.21, "O278–H287": 0.97}, "broken_bonds_angstrom": {"Al173–O263": 2.64, "O177–Al200": 2.82, "Al196–O234": 2.79, "O197–Al275": 2.7, "Al211–O232": 2.71, "O212–Al230": 2.69, "Al228–O278": 2.76, "O237–Al240": 2.46, "O256–Al271": 2.49, "Al262–O267": 2.61}}, {"eV_higher": 1.21, "net_spin_moment_mu_B": 0, "new_bonds_angstrom": {"O155–Al228": 1.87, "O171–Al218": 2.06, "Al174–O177": 1.9, "Al178–O217": 1.87, "Al204–O267": 2.12, "O212–Al228": 1.99, "O215–H287": 0.99, "Al218–O232": 2.02, "Al218–O256": 1.93, "O278–H286": 0.98}, "broken_bonds_angstrom": {"O177–Al200": 2.83, "Al182–O239": 2.66, "Al196–O234": 2.73, "O197–Al275": 2.76, "Al211–O232": 2.61, "O212–Al230": 2.57, "Al228–O278": 2.64, "O256–Al271": 2.54}}, {"eV_higher": 1.71, "net_spin_moment_mu_B": 0, "new_bonds_angstrom": {"O155–Al213": 2.19, "O171–Al218": 1.89, "Al173–O243": 2.23, "Al174–O177": 1.92, "O175–H287": 0.97, "Al178–O217": 1.88, "Al204–O267": 2.0, "O212–Al228": 1.96, "Al218–O232": 1.97, "Al218–O256": 1.85, "Al240–O269": 2.21, "O281–H286": 0.99}, "broken_bonds_angstrom": {"Al173–O263": 2.53, "O175–Al218": 2.4, "O177–Al200": 2.76, "Al182–O239": 2.74, "Al189–O233": 2.54, "Al196–O234": 3.08, "Al203–O237": 2.66, "Al211–O232": 2.59, "O212–Al230": 2.74, "Al262–O267": 2.84, "Al273–O281": 2.84}}]}, "charge +2": {"HSE06": [{"eV_higher": 0.06, "net_spin_moment_mu_B": 0, "new_bonds_angstrom": {"O155–Al213": 1.81, "Al173–O243": 2.16, "Al174–O181": 1.89, "Al174–O238": 1.93, "Al178–O263": 1.87, "O181–Al209": 2.14, "O217–H286": 0.96, "Al218–H287": 1.62}, "broken_bonds_angstrom": {"Al173–O263": 3.47, "O181–Al213": 3.0, "O238–Al279": 2.54}}], "r²SCAN": [{"eV_higher": 0.41, "net_spin_moment_mu_B": 0, "new_bonds_angstrom": {"O155–Al228": 2.16, "Al173–O243": 2.19, "Al174–O177": 1.98, "Al174–H287": 1.71, "Al178–O263": 1.88, "O217–H286": 0.99, "Al218–H287": 1.7}, "broken_bonds_angstrom": {"Al173–O263": 3.5, "O177–Al200": 2.74}}, {"eV_higher": 0.72, "net_spin_moment_mu_B": 0, "new_bonds_angstrom": {"O155–Al228": 2.11, "Al173–O243": 2.23, "Al174–O175": 1.96, "Al174–O177": 1.82, "Al174–H287": 1.69, "Al178–O263": 1.84, "O197–Al218": 1.81, "O217–H286": 0.96, "Al218–H287": 1.67}, "broken_bonds_angstrom": {"Al173–O263": 3.37, "Al174–O217": 3.06, "O175–Al218": 3.2, "O197–Al275": 3.23}}, {"eV_higher": 0.78, "net_spin_moment_mu_B": 0, "new_bonds_angstrom": {"O155–Al228": 2.06, "Al173–O243": 2.24, "Al174–O177": 1.93, "Al174–H287": 1.69, "Al178–O263": 1.84, "O197–Al218": 1.84, "O217–H286": 0.98, "Al218–H287": 1.66}, "broken_bonds_angstrom": {"Al173–O263": 3.36, "O175–Al218": 3.03, "O177–Al200": 2.7, "O197–Al275": 3.33}}, {"eV_higher": 0.84, "net_spin_moment_mu_B": 0, "new_bonds_angstrom": {"O155–Al228": 2.09, "Al173–O243": 2.19, "Al174–O177": 2.06, "Al174–H287": 1.59, "Al178–O263": 1.89, "O181–Al209": 2.1, "O217–H286": 0.98, "Al218–O256": 1.89}, "broken_bonds_angstrom": {"Al173–O263": 3.56, "O177–Al200": 2.83, "Al231–O284": 2.9, "O256–Al271": 2.64}}, {"eV_higher": 1.29, "net_spin_moment_mu_B": 0, "new_bonds_angstrom": {"O155–Al228": 2.14, "Al174–O177": 2.03, "Al174–H287": 1.73, "Al178–O217": 1.85, "Al218–H287": 1.67, "O281–H286": 1.01}, "broken_bonds_angstrom": {"O177–Al200": 2.74, "Al182–O239": 2.63}}, {"eV_higher": 2.14, "net_spin_moment_mu_B": 0, "new_bonds_angstrom": {"O155–Al228": 1.89, "O171–Al218": 2.03, "Al174–Al178": 2.66, "O185–H286": 0.97, "O212–Al228": 2.07, "Al214–O238": 1.98, "O217–Al262": 2.02, "Al218–O256": 1.87, "O278–H287": 0.99}, "broken_bonds_angstrom": {"Al173–O263": 2.61, "O185–Al255": 2.62, "Al200–O232": 2.48, "Al211–O267": 2.5, "O212–Al230": 2.82, "Al228–O278": 2.6, "O238–Al279": 2.61, "O256–Al271": 2.69}}, {"eV_higher": 2.19, "net_spin_moment_mu_B": 0, "new_bonds_angstrom": {"O155–Al228": 1.92, "Al174–Al218": 2.64, "Al178–O217": 1.9, "O278–H287": 0.97, "O281–H286": 1.02}, "broken_bonds_angstrom": {"Al182–O239": 2.57, "Al228–O278": 2.34}}, {"eV_higher": 2.61, "net_spin_moment_mu_B": 0, "new_bonds_angstrom": {"O155–Al228": 1.89, "Al174–Al218": 2.64, "O175–H287": 0.99, "Al178–O217": 1.91, "Al241–O270": 2.21, "O278–H286": 0.97}, "broken_bonds_angstrom": {"O177–Al200": 2.62, "Al182–O239": 2.58}}, {"eV_higher": 2.87, "net_spin_moment_mu_B": 0, "new_bonds_angstrom": {"O155–Al213": 2.07, "Al174–Al218": 2.67, "O175–H286": 0.99, "Al178–O217": 1.88, "O197–H287": 0.97, "Al241–O270": 2.25}, "broken_bonds_angstrom": {"Al182–O239": 2.63, "Al196–O234": 2.45, "O197–Al275": 2.62}}, {"eV_higher": 3.28, "net_spin_moment_mu_B": 0, "new_bonds_angstrom": {"O155–Al213": 2.22, "Al174–O177": 1.99, "Al174–Al218": 2.67, "Al178–O217": 2.15, "O212–Al228": 2.12, "O217–H286": 1.02, "O281–H287": 1.03}, "broken_bonds_angstrom": {"O177–Al200": 2.63, "Al196–O234": 2.54}}]}, "charge 0": {"HSE06": [{"eV_higher": 0.09, "net_spin_moment_mu_B": 0, "new_bonds_angstrom": {"O155–Al213": 2.22, "Al174–H287": 1.57, "Al178–O217": 2.04, "Al178–H286": 1.66, "Al218–H286": 1.66, "Al218–H287": 1.93}, "broken_bonds_angstrom": {"Al182–O239": 2.64}}], "r²SCAN": [{"eV_higher": 0.06, "net_spin_moment_mu_B": 0, "new_bonds_angstrom": {"O155–Al213": 2.19, "Al174–H287": 1.57, "Al178–O217": 2.04, "Al178–H286": 1.65, "Al218–H286": 1.66, "Al218–H287": 1.9}, "broken_bonds_angstrom": {"Al182–O239": 2.65}}, {"eV_higher": 0.18, "net_spin_moment_mu_B": 0, "new_bonds_angstrom": {"O155–Al213": 2.1, "Al174–H286": 1.69, "Al178–H287": 1.65, "Al192–O263": 2.17, "Al196–O225": 1.93, "O212–Al228": 2.09, "Al218–H286": 1.68, "Al252–H287": 1.91}, "broken_bonds_angstrom": {"Al196–O234": 2.97, "O225–Al252": 2.82}}, {"eV_higher": 0.31, "net_spin_moment_mu_B": 0, "new_bonds_angstrom": {"O155–Al213": 2.09, "Al174–O181": 1.83, "Al178–H286": 1.89, "Al178–H287": 1.68, "Al192–O263": 2.03, "Al218–H286": 1.68, "Al252–H287": 1.75}, "broken_bonds_angstrom": {"O181–Al252": 2.96}}]}}, "run_times": ["r²SCAN relaxation in our DFT code, 52 runs (284 to 286 atoms): 85 to 987 s each on 16 vCPUs (AMD EPYC, Intel Xeon).", "search of the defect's forms with the learned potential PET-MAD, 6 runs (284 to 286 atoms): 253 to 607 s each on 16 vCPUs (AMD EPYC).", "r²SCAN single point with a search for lower states in our DFT code, 8 runs (284 to 286 atoms): 129 to 596 s each on 16 vCPUs (AMD EPYC, Intel Xeon).", "r²SCAN rough single points on the proposed forms in our DFT code, 12 runs (284 to 286 atoms): 98 to 259 s each on 16 vCPUs (AMD EPYC, Intel Xeon).", "relaxations with a learned potential, and not DFT, 17 runs (284 to 286 atoms): 8 to 21 s each on one shared H100.", "HSE06 relaxation in our DFT code, 4 runs (284 to 285 atoms): 316 to 681 s each on 16 vCPUs (AMD EPYC, Intel Xeon).", "HSE06 single point with a search for lower states in our DFT code (285 atoms): 611 s on 32 vCPUs (AMD EPYC).", "HSE06 relaxation in our DFT code (284 atoms): 646 s on 32 vCPUs (Intel Xeon).", "HSE06 single point with a search for lower states in our DFT code, 6 runs (284 to 286 atoms): 36 to 64 s each on one H200.", "HISS single point with a search for lower states in our DFT code, 3 runs (284 atoms): 51 to 63 s each on one H200.", "HISS single point with a search for lower states in our DFT code (285 atoms): 607 s on 32 vCPUs (AMD EPYC).", "TASK single point with a search for lower states in our DFT code, 4 runs (284 to 285 atoms): 132 to 360 s each on 16 vCPUs (AMD EPYC, Intel Xeon).", "r²SCAN relaxation in our DFT code, 31 runs (285 to 286 atoms): 12 to 25 s each on one H100.", "r²SCAN single point with a search for lower states in our DFT code, 5 runs (286 atoms): 12 to 17 s each on one H100.", "HSE06 relaxation in our DFT code, 6 runs (286 atoms): 16 to 27 s each on one H100.", "HSE06 single point with a search for lower states in our DFT code, 4 runs (286 atoms): 38 to 55 s each on one H100.", "HISS single point with a search for lower states in our DFT code, 4 runs (286 atoms): 66 to 102 s each on one H100.", "TASK single point with a search for lower states in our DFT code, 4 runs (286 atoms): 13 to 17 s each on one H100.", "r²SCAN displacements of hydrogen in our DFT code (286 atoms): 1,640 s on 16 vCPUs (AMD EPYC 9755).", "HSE06 relaxation in our DFT code, 5 runs (286 atoms): 15 to 42 s each on one H200."]}